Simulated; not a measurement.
{"formula": "Y4MgS7", "space_group": "Cm", "property": "band gap under pressure", "method": {"name": "r²SCAN, from cells of slightly less and more volume with the shape and atoms relaxed, at 0 K", "program": "dft", "known_error": "In our tests of r²SCAN on nine mostly stiff crystals without moments, the gap's dE/d ln V was on average 1.0 eV from the measured one and its dE/dP 7 meV per GPa, though a soft crystal's error per GPa can be many times that."}, "notes": ["The remaining notes are on the crystal's structure and ground state.", "The gap in r²SCAN is typically 20 to 30% too narrow, by our tests."], "structure": {"cell": {"a": 12.589, "b": 3.804, "c": 11.485, "beta": 105.22}, "sites": [["Y", "2a", 0, 0, 0], ["Y", "2a", 0.1176, 0, 0.4375], ["Y", "2a", 0.307, 0, 0.2018], ["Y", "2a", 0.6929, 0, 0.7961], ["Mg", "2a", 0.89, 0, 0.5844], ["S", "2a", 0.0378, 0, 0.7831], ["S", "2a", 0.2718, 0, 0.6515], ["S", "2a", 0.3394, 0, 0.953], ["S", "2a", 0.5048, 0, 0.516], ["S", "2a", 0.6602, 0, 0.0577], ["S", "2a", 0.7479, 0, 0.366], ["S", "2a", 0.9636, 0, 0.2211]], "relaxed_in": "r²SCAN", "starting_structure": "a calculated one from the Materials Project"}, "values": {"gap_slope_with_pressure_meV_per_GPa": -34.0, "gap_slope_with_log_volume_eV": 2.61, "least_direct_gap_slope_with_log_volume_eV": 2.1, "hydrostatic_bulk_modulus_GPa": 76.8}, "ground_state": {"method": "r²SCAN", "program": "dft", "energy_above_hull_meV_per_atom": 24, "band_gap_eV": 1.35, "magnetic_order": "none"}, "notes_on_the_results": {"notes": ["With 2% less and more volume (steps of 0.02 in ln V), and the shape and atoms relaxed, the pressure changes by +1.60 and −1.47 GPa, which is a bulk modulus of 76.8 GPa. Each 1% of volume changes a by 0.35%, b by 0.28% and c by 0.36%, and the angles too.", "The r²SCAN gap changes by −53 meV when squeezed and by +52 meV when stretched, so dE/d ln V is 2.61 eV and dE/dP is −34.0 meV per GPa.", "The least direct gap changes by −42 meV when squeezed and by +42 meV when stretched, so its dE/d ln V is 2.10 eV and its dE/dP is −27.3 meV per GPa."]}, "run_times": {"this_property": ["r²SCAN relaxation in a fixed cell, 7 runs (12 atoms, 150 k-points): from 16 s (3 steps) to 28 s (6 steps) on 16 vCPUs (AMD EPYC), summing to 2.5 min.", "r²SCAN single point with band energies, 3 runs (12 atoms, 36 k-points): from 16 s (bands at 40 k-points) to 17 s (bands at 38 k-points) on 4 vCPUs (AMD EPYC), summing to 49 s.", "Together these used 43 vCPU-minutes."]}}